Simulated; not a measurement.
{"formula": "K2SrP4O12", "space_group": "I-4", "property": "point defect", "of": {"defect": "Cl on O's site", "site": ["O", "8g", 0.1134, 0.6926, 0.0415]}, "method": {"name": "HSE06 supercell at one k-point, with the atoms held where r²SCAN left them after a search in PBEsol, and corrected for its size", "program": "VASP 6.6.1, with our DFT code for the band gap and the permittivities, and pydefect 0.10.1 for the correction", "known_error": "Twenty donors' levels were 0.13 eV from measured ones on average, but the eight deeper than 0.1 eV were 0.3 off and the worst 1.2."}, "notes": ["The remaining notes are on the crystal's structure and ground state.", "The gap in r²SCAN is typically 20 to 30% too narrow, by our tests."], "caution": "Some of these results are doubtful; see the notes after them.", "values": {"host_band_gap_eV": 7.64, "stable_charges": [1, -1], "transition_levels": [{"charges": "+1/-1", "above_valence_band_eV": 4.47, "below_conduction_band_eV": 3.17}]}, "structure": {"cell": {"a": 7.441, "c": 10.164}, "sites": [["K", "4e", 0, 0, 0.1737], ["Sr", "2c", 0, 0.5, 0.25], ["P", "8g", 0.1586, 0.2193, 0.5338], ["O", "8g", 0.0535, 0.8045, 0.5651], ["O", "8g", 0.1134, 0.6926, 0.0415], ["O", "8g", 0.1887, 0.7521, 0.3369]], "relaxed_in": "r²SCAN", "starting_structure": "a measured one from the Crystallography Open Database"}, "ground_state": {"method": "r²SCAN", "program": "our DFT code", "energy_above_hull_meV_per_atom": 0, "magnetic_order": "none"}, "notes_on_the_results": {"notes": ["Charges from +1 to −1 were calculated, in a supercell of 76 atoms whose images lie 10.5 Å apart. There, at one k-point, VASP relaxed eleven defect structures with PBEsol, and then, with r²SCAN, the best at each charge that the defect held. A relaxation stops, often at its first step in the second functional, once it is predicted to gain under 4 meV more in the first or 8 meV in the second, and that gain is counted. One that runs out of steps may have up to 50 meV left. The size correction (after Kumagai and Oba) uses a static permittivity of 5.5 to 6.1 by axis. Of three sites it is on the one that is lowest at a charge of +1, by 0.10 and 1.03 eV in PBEsol. Its other charges were started only there, and on another site its levels may differ.", "VASP then ran HSE06 on three of the defect's structures and on the perfect cell, with the atoms held. Those are the states that were stable in r²SCAN or might become so, and the hybrid hasn't tested any other charge. The valence-band top is the perfect cell's highest level, moved by r²SCAN's step from its k-point to the true top, and the gap of 7.6 eV is HSE06's by our DFT code.", "As the Fermi level rises through the gap, the defect's charge goes from +1 to −1. (+1/−1) lies 4.47 eV above the valence-band top and 3.17 eV below the conduction-band bottom. It takes more than one electron at once (negative U), and there the charge 0 lies 0.70 eV higher.", "Counting from the valence-band top, the study from r²SCAN's energies, in the same gap, has (+1/−1) at 4.39 eV.", "At a charge of +1, it has 1 P at 1.97 Å, where O had 1 P at 1.48 Å, and lies 0.4 Å off the site. At a charge of −1, it has 11 O at 3.03 to 3.55 Å, 4 P at 3.15 to 3.43 Å and 4 K at 3.42 to 3.51 Å, where O had 1 P at 1.48 Å, 3 O at 2.56 to 3.33 Å and 1 K at 3.28 Å, and lies 3.3 Å off the site.", "At a charge of −1 it has moved so far that it is really an interstitial beside a vacancy. Only the nearest neighbours are listed, so longer bonds may be left out.", "HSE06 often makes so wide a gap too narrow, by a few tenths of an eV or, in the widest, by over 2 eV, so levels may lie further from one edge or both than is given, and one just inside the true gap may be missed."]}, "run_times": {"this_property": ["Our DFT code, r²SCAN single point (19 atoms, 45 k-points): 7 s on 4 vCPUs (Intel Xeon).", "Our DFT code, HSE06 single point with band energies (19 atoms, 16 k-points, bands at 1 k-point): 42 s on 16 vCPUs (Intel Xeon).", "Our DFT code, r²SCAN single point with band energies (19 atoms, 4×4×4 k-mesh, bands at 4 k-points): 13 s on 4 vCPUs (Intel Xeon).", "Our DFT code, r²SCAN DFPT Γ-point phonons, permittivity and Born charges with their ground state (19 atoms, 45 k-points): 7.2 min on 16 vCPUs (Intel Xeon).", "pydefect, finite-size charge corrections, 12 runs: 2 to 3 s each on 4 vCPUs, summing to 27 s.", "Its runs, timed or not, include those on the perfect crystal, and the semilocal search for the defect's structures."]}}